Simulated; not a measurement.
{"formula": "FeIr2", "space_group": "C2/m", "property": "band gap", "method": {"name": "HSE06, without phonons or spin–orbit coupling", "program": "dft", "known_error": "In our tests HSE06 closed several narrow gaps, of up to 0.3 eV, and an optical one of 0.75 eV. A zero can also be false where the real crystal has a lower symmetry."}, "notes": ["The remaining notes are on the crystal's structure and ground state.", "r²SCAN puts the magnetic metals Cr, Fe and Co too low in energy beside many of their compounds, so one that has been made can seem unstable, most of all where that element is among its competing phases.", "r²SCAN can give a metal moments that are too large, or that the real one lacks, and can choose the wrong order."], "structure": {"cell": {"a": 9.765, "b": 2.714, "c": 6.364, "beta": 104.94}, "sites": [["Fe", "4i", 0.032, 0, 0.3036], ["Ir", "4i", 0.31, 0, 0.3669], ["Ir", "4i", 0.3624, 0, 0.9753]], "relaxed_in": "r²SCAN", "starting_structure": "a calculated one from the Alexandria database"}, "values": {"band_gap_eV": 0.0}, "ground_state": {"method": "r²SCAN", "program": "dft", "energy_above_hull_meV_per_atom": 50, "band_gap_eV": 0.0, "band_gap_with_spin_orbit_eV": 0.0, "magnetic_order": "antiferromagnetic"}, "run_times": {"this_property": ["HSE06 single point with band energies (12 atoms, 120 k-points, bands at 10 k-points, spin-polarised): 10 min on 16 vCPUs (AMD EPYC).", "HSE06 single point (12 atoms, 120 k-points, spin-polarised): 5.8 min on 16 vCPUs (AMD EPYC).", "Together these used 4.3 vCPU-hours."]}}